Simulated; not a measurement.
{"formula": "Mn2Pd8In", "space_group": "C2/m", "property": "plasma frequency and Fermi velocity", "method": {"name": "r²SCAN", "program": "The DFT code and BoltzTraP2 26.3.1", "known_error": "In our tests on 28 metals, its plasma frequencies missed the measured ones by 13% in the median and were mostly too high, most of all in the magnets Fe and FeSn, at 1.7 and 2.6 times the measured."}, "notes": ["BoltzTraP2 interpolated the bands from 2691 irreducible k-points. The sums over the Fermi surface are at 300 K, without spin–orbit coupling. The plasma frequency is Drude's, unscreened. All electrons are taken to have one mean free path λ, which isn't calculated. Correlations that make electrons heavier are left out.", "These are the figures of the magnetic order that is given, and can change much with that order.", "The remaining notes are on the crystal's structure and ground state.", "r²SCAN can give a metal moments that are too large, or that the real one lacks, and can choose the wrong order."], "values": {"plasma_frequency_eV": 3.78, "rms_fermi_velocity_1e5_m_per_s": 5.32, "resistivity_times_mean_free_path_1e-16_ohm_m2": 20.1, "lowest_plasma_frequency_eV": 3.26, "highest_plasma_frequency_eV": 4.22, "resistivity_times_mean_free_path_along_best_axis_1e-16_ohm_m2": 16.4, "resistivity_times_mean_free_path_along_worst_axis_1e-16_ohm_m2": 25.2}, "structure": {"cell": {"a": 14.06, "b": 4.012, "c": 6.185, "beta": 105.45}, "sites": [["Mn", "4i", 0.2753, 0, 0.3532], ["Pd", "4i", 0.0972, 0, 0.4627], ["Pd", "4i", 0.1818, 0, 0.9156], ["Pd", "4i", 0.356, 0, 0.8031], ["Pd", "4i", 0.4556, 0, 0.2744], ["In", "2a", 0, 0, 0]], "relaxed_in": "r²SCAN", "starting_structure": "a calculated one from the Alexandria database"}, "ground_state": {"method": "r²SCAN", "program": "dft", "energy_above_hull_meV_per_atom": 16, "magnetic_order": "antiferromagnetic"}, "notes_on_the_results": {"notes": ["The plasma frequency is 4.22 eV normal to the bc plane, 3.79 along c and 3.26 along b, with a root mean square of 3.78. On their own k-mesh, these sums have 0.29 states per eV and atom at the Fermi level.", "The resistivity times λ is 16.4 × 10⁻¹⁶ Ω m² at 3° from the normal to the bc plane, 20.5 at 3° from c and 25.2 along b, with a harmonic mean of 20.1."]}, "run_times": {"this_property": ["r²SCAN single point with band energies, 15 runs (11 atoms, 576 k-points, spin-polarised): from 58 s (bands at 128 k-points) to 1.7 min (bands at 385 k-points) on 16 vCPUs (AMD EPYC), summing to 22 min.", "BoltzTraP2, band interpolation and Boltzmann transport, 4 runs (11 atoms, 16 bands): from 8 s (128 irreducible k-points) to 50 s (2,691 irreducible k-points) on 4 vCPUs (AMD EPYC), summing to 85 s.", "Together these used 6.0 vCPU-hours."]}}